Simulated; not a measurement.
{"formula": "Mn5As", "space_group": "Cmmm", "property": "magnetic ground state among collinear orders", "method": {"name": "r²SCAN", "program": "dft", "known_error": "On metals of V to Ni other than oxides and halides in our tests, it told rightly whether a magnet has a net moment or is an antiferromagnet in 82 of 96, made strong magnets' net moments 14% too large on average, and gave moments to 13 of 22 that have no magnetic order. Its competing phases and elements may have used any of our builds. Put on one zero, their energies agreed within 0.13 meV per atom in nine of ten, but about one magnetic run in fifty ended in another state."}, "notes": ["The moments are spins alone, and a site's is that within a sphere whose radius is about 0.4 of its atom's shortest bond.", "A label such as Mn1 counts that element's sites, in the structure's order.", "Moments that are too large can reverse the polarisation's sign, as they do in iron.", "In our tests r²SCAN made most magnetic metals' net moments too large, a few by over half. A weak moment can be several times too large, and even a large one may not be real.", "r²SCAN's large moments on Mn made several metals' volumes over 5% too large in our tests."], "caution": "Some of these results are doubtful; see the notes after them.", "structure": {"cell": {"a": 3.931, "b": 11.192, "c": 3.921}, "sites": [["Mn", "2a", 0, 0, 0], ["Mn", "4i", 0, 0.3331, 0], ["Mn", "4j", 0, 0.1681, 0.5], ["As", "2c", 0.5, 0, 0.5]], "relaxed_in": "r²SCAN", "starting_structure": "a calculated one from the Alexandria database"}, "values": {"magnetic_order": "ferrimagnetic", "kind_of_order_is_decided_in_this_method": false, "net_moment_μB_per_formula_unit": 2.98, "magnetisation_T": 0.4, "site_moments_μB": {"Mn1": 3.49, "Mn2": [3.49, -3.79], "Mn3": [3.54, -3.79]}, "spin_polarisation_at_fermi_level_percent": -11, "list_of_orders": [{"order": "spins opposed in none of the Mn2–Mn2 pairs at 2.68 Å, none of the Mn2–Mn3 pairs at 2.70 Å, all of the Mn1–Mn3 pairs at 2.74 Å and none of the Mn3–Mn3 pairs at 2.75 Å", "energy_meV_per_magnetic_atom": 0}, {"order": "the ground state's order (spins opposed in all of the Mn2–Mn2 pairs at 2.68 Å, all of the Mn2–Mn3 pairs at 2.70 Å, half of the Mn1–Mn3 pairs at 2.74 Å and all of the Mn3–Mn3 pairs at 2.75 Å)", "energy_meV_per_magnetic_atom": 9.3}, {"order": "spins opposed in all of the Mn2–Mn2 pairs at 2.68 Å, all of the Mn2–Mn3 pairs at 2.70 Å, all of the Mn1–Mn3 pairs at 2.74 Å and all of the Mn3–Mn3 pairs at 2.75 Å", "energy_meV_per_magnetic_atom": 13.7}]}, "ground_state": {"method": "r²SCAN", "program": "dft", "energy_above_hull_meV_per_atom": 80}, "notes_on_the_results": {"notes": ["By their coarse meshes of k-points, the list's energies can be several meV off.", "The polarisation is averaged over about 0.1 eV, and is negative since it favours the minority spin.", "The magnetic order is undecided, since most of the net moment is that of Mn spins, alone or in chains or layers, on which the other spins' couplings largely cancel, and no order was obtained that differs only in that these alternate. The values are for the one that ends lowest. Spins are opposed in all of the Mn3–Mn3 pairs at 2.69 Å and in all of the Mn2–Mn3 pairs at 2.69 Å.", "This is the lowest state found from 30 collinear starts. The list's distances and energies, per Mn, are from rougher runs with fewer k-points, on the structure relaxed from parallel spins. With the two compared states relaxed and with the full k-points, this state lies 4.6 meV per Mn below the state that parallel spins led to. The order that is lowest in the list ends 4.6 meV per Mn above this one. Some spins of a parallel start turned over by themselves, so there is no relaxed parallel state to compare with. The list leaves out further states, from +38 up.", "By our own fit to the orders' energies, the couplings compete. So a non-collinear order, which this search leaves out, may be lower.", "In its magnetic order, a distortion shifts atoms by up to 0.07 Å, which is averaged out in the structure that is given."]}}